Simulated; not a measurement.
{"material": "amorphous SiO₂/largely crystalline HfO₂ with an oxide layer of Ga, at 3.6×10¹⁴ cations/cm²", "family": "thinner and thicker dipole layers between amorphous silica and largely crystalline hafnia", "design": {"dopant": "Ga", "codopant": null, "share": 50, "cations": 4}, "added_cations_1e14_per_cm2": {"Ga": 3.63}, "method": "Learned potentials made this structure. NEP89 quenched the two films, and PET-MAD relaxed them, and then, with every mass set to 25 u, melted the middle of the stack at 5000 K, held it at 3200 K for 4.5 ps, cooled it to 1400 K in 9 ps and then to 100 K, and relaxed it. r²SCAN at 500 eV (PAW, Γ point, dipole correction) then relaxed it for up to 12 steps, towards 0.12 eV/Å. Atoms tagged 0 stayed where the potentials put them, and those tagged 2 moved as one body. The undoped stacks' and crystalline oxides' values were calculated beforehand in the DFT code, with the same PAW files. A threshold shift is the vacuum step of a blank, which is the same stack with a layer of HfO₂, less this stack's. The blank's layer has as many cations as this one. What HSE06 adds to the blank is taken from a blank with eight. No cell was tested for whether bonds still join the silica to the hafnia.", "check_against_measurements": "At this dose the method failed its check. With La, Al and Y, mean shifts from the blank were 0.165 V off, where predicting no shift gives 0.166, though the three came out in the measured order. From the stack with no layer, which wasn't the check's zero, they were 0.05 V off. The measured values were interpolated or scaled from other doses, and the other elements and quantities are unchecked at this one. No measured shift was compared for Ga.", "limits": "There is no silicon channel, gate metal or fixed charge, and the layer was put at the interface by hand. The potentials have no explicit long-range electrostatics. PET-MAD's energies favour large dipoles more than r²SCAN's do, so it probably exaggerates differences between layers. The slab's free faces can set its gap. The melt's height is fixed by an assumed volume for each oxide, which the added thickness mostly repeats.", "note": "This is one small glass. Its step scatters from glass to glass by 0.6 to 1.2 V, depending on the layer, so only the mean of many is a prediction. A state's shares are as the DFT code divides it among the atoms, and another division would give other shares.", "zero_of_the_shifts": "The blank only adds HfO₂ to HfO₂, which should shift nothing, yet its vacuum step lies 0.21 ± 0.05 V from that of the stack with no layer, for an unknown cause. So the zero of these shifts is unsure by about that much, and those from the blank were mostly more negative than the measured ones.", "threshold_shift_of_all_cells_V": {"mean": 0.1, "standard_error": 0.074, "cells": 126, "mean_from_the_stack_with_no_layer": 0.311}, "r2SCAN": {"vacuum_step_hafnia_less_silica_eV": -2.352, "slab_gap_eV": 3.765, "highest_filled_state_shares": {"Si": 0.01, "O": 0.96, "Hf": 0.02, "Ga": 0.01}, "lowest_empty_state_shares": {"Si": 0.0, "O": 0.47, "Hf": 0.42, "Ga": 0.11}, "threshold_shift_V": 0.413, "largest_force_left_eV_per_angstrom": 0.077, "dopants": {"Ga": {"effective_coordination_number": 4.07, "oxygen_bond_angstrom": 1.866, "share_of_its_oxygens_on_Si": 0.27, "share_of_its_oxygens_on_Hf": 0.73}}, "Si_O_Si_bridges": 42, "oxygens_on_one_Si": 12, "O_O_bonds": 0}, "structure_from_the_learned_potentials": {"cell_angstrom": [10.5, 10.5, 28.0], "elements": "Si O O Si O O O O O O O O O O Si O O O O Si O Si O Si O O O Si O O Si O Si Si O O O O O Si O O Si Si Si Si Si O O O O O O Si Si O O O Si Si Si Si O O O O O O Si Si O O O O O Hf O O Hf Hf O O O Hf Hf O Hf O Hf O O Hf O O O O O O O O O O Hf Hf O Hf O Hf Hf Hf O O Hf O O O O O O O O Hf O O O O O O Hf O O Hf O Hf Hf O Hf O Hf Hf Hf O O O O Ga Ga O O Ga O O O Ga", "tags": "0110000011001011011111110101001001100110111010111110011011000011000001101222211212122212221112222212212111211111211122111211212112221111222121221111111111", "positions_angstrom": [[5.218, 5.362, 8.212], [1.468, 6.434, 11.954], [8.08, 3.822, 9.541], [4.324, 3.213, 6.323], [1.137, 1.319, 6.138], [6.629, 0.207, 6.341], [0.399, 10.289, 8.293], [4.559, 6.758, 7.652], [2.354, 4.209, 10.457], [10.284, 1.824, 18.264], [2.836, 3.386, 5.681], [2.194, 7.564, 6.868], [0.738, 8.122, 10.194], [7.838, 1.337, 8.458], [1.536, 3.077, 9.562], [9.881, 5.798, 10.288], [4.456, 1.588, 6.451], [9.112, 9.48, 10.004], [6.518, 6.767, 11.869], [0.744, 2.224, 13.994], [5.399, 5.582, 9.794], [4.699, 9.514, 9.587], [4.506, 10.114, 11.099], [5.824, 2.647, 11.958], [0.028, 6.51, 5.72], [9.181, 10.265, 12.713], [10.154, 7.907, 7.874], [0.148, 6.942, 11.174], [5.563, 3.87, 5.446], [4.366, 4.037, 7.745], [2.74, 3.049, 11.57], [4.326, 9.26, 6.5], [7.028, 4.199, 6.148], [9.474, 4.61, 9.278], [8.582, 0.143, 16.345], [3.38, 8.829, 8.864], [7.637, 2.713, 6.357], [5.706, 8.231, 9.761], [5.776, 1.247, 12.789], [1.472, 2.885, 6.417], [3.962, 7.169, 11.387], [7.008, 9.782, 11.543], [5.638, 10.214, 12.297], [0.607, 7.782, 6.55], [2.856, 7.053, 12.553], [0.201, 0.11, 6.671], [8.511, 10.34, 11.255], [6.922, 3.608, 12.593], [1.822, 3.036, 12.956], [9.831, 2.897, 13.866], [3.359, 0.505, 15.072], [1.792, 2.91, 8.009], [9.182, 0.542, 6.36], [5.426, 6.933, 10.728], [7.67, 2.262, 9.785], [9.522, 5.233, 7.77], [6.157, 2.345, 10.382], [2.105, 1.878, 10.57], [10.381, 8.952, 9.106], [7.81, 1.194, 6.856], [5.103, 0.162, 6.893], [3.623, 8.076, 7.439], [10.471, 3.375, 9.606], [8.536, 1.428, 10.878], [5.194, 0.178, 8.5], [0.514, 9.245, 5.836], [6.644, 5.122, 7.443], [0.252, 3.848, 5.944], [9.777, 5.136, 6.182], [3.127, 1.922, 15.886], [4.266, 3.164, 12.014], [8.309, 4.967, 5.461], [7.18, 9.727, 18.808], [5.515, 8.446, 20.729], [5.516, 5.728, 20.544], [2.018, 6.982, 22.126], [2.017, 5.728, 20.544], [6.92, 1.87, 18.304], [9.424, 6.222, 18.43], [5.513, 1.726, 22.118], [7.273, 6.676, 18.749], [3.763, 0.434, 22.482], [3.74, 9.858, 18.856], [7.264, 9.564, 21.015], [0.265, 4.319, 21.032], [2.012, 3.202, 20.736], [9.174, 9.789, 14.604], [7.261, 2.874, 22.552], [9.012, 1.727, 22.12], [9.014, 3.205, 20.739], [9.184, 5.303, 16.782], [2.111, 5.402, 18.394], [7.415, 2.921, 15.379], [7.264, 8.128, 22.548], [2.008, 0.478, 20.531], [9.019, 5.733, 20.55], [9.011, 0.48, 20.531], [2.017, 8.449, 20.728], [9.027, 7.848, 17.116], [0.262, 2.873, 22.554], [5.513, 0.476, 20.53], [3.161, 8.496, 16.068], [3.764, 4.316, 21.025], [1.488, 0.945, 18.458], [0.86, 7.042, 18.064], [5.289, 6.058, 18.425], [3.766, 8.13, 22.547], [2.195, 8.58, 17.976], [9.52, 6.631, 15.339], [6.024, 2.814, 16.605], [3.495, 7.054, 18.45], [0.28, 4.663, 18.95], [5.516, 6.98, 22.127], [5.953, 4.636, 17.308], [2.709, 5.108, 16.567], [3.87, 4.564, 19.002], [7.261, 0.432, 22.487], [3.768, 5.685, 22.499], [1.699, 2.659, 15.323], [9.558, 7.466, 12.222], [1.536, 10.22, 16.849], [3.766, 9.565, 21.011], [0.662, 5.717, 14.752], [5.426, 0.509, 16.745], [7.266, 5.685, 22.505], [0.14, 8.523, 15.019], [9.016, 8.451, 20.737], [0.556, 9.647, 18.977], [8.607, 0.817, 18.186], [5.515, 3.201, 20.733], [0.273, 5.686, 22.508], [2.011, 1.726, 22.119], [2.971, 1.916, 17.499], [2.305, 4.771, 14.743], [4.889, 9.427, 15.613], [0.674, 0.609, 14.145], [0.266, 9.567, 21.013], [0.26, 0.432, 22.488], [9.018, 6.984, 22.133], [1.867, 9.533, 14.793], [7.264, 4.319, 21.03], [5.753, 8.041, 16.837], [3.762, 2.874, 22.548], [0.27, 8.13, 22.546], [8.099, 8.112, 14.439], [5.483, 0.26, 18.584], [8.162, 3.705, 13.921], [5.404, 9.396, 13.695], [3.381, 5.969, 13.648], [7.353, 8.218, 17.661], [2.55, 8.486, 13.273], [4.305, 2.944, 15.483], [8.371, 5.558, 14.029], [7.934, 6.993, 12.877]]}, "structure_after_r2SCAN": {"cell_angstrom": [10.5, 10.5, 28.0], "elements": "Si O O Si O O O O O O O O O O Si O O O O Si O Si O Si O O O Si O O Si O Si Si O O O O O Si O O Si Si Si Si Si O O O O O O Si Si O O O Si Si Si Si O O O O O O Si Si O O O O O Hf O O Hf Hf O O O Hf Hf O Hf O Hf O O Hf O O O O O O O O O O Hf Hf O Hf O Hf Hf Hf O O Hf O O O O O O O O Hf O O O O O O Hf O O Hf O Hf Hf O Hf O Hf Hf Hf O O O O Ga Ga O O Ga O O O Ga", "tags": "0110000011001011011111110101001001100110111010111110011011000011000001101222211212122212221112222212212111211111211122111211212112221111222121221111111111", "positions_angstrom": [[5.218, 5.362, 8.212], [1.546, 6.394, 11.854], [8.092, 3.842, 9.536], [4.324, 3.213, 6.323], [1.137, 1.319, 6.138], [6.629, 0.207, 6.341], [0.399, 10.289, 8.293], [4.559, 6.758, 7.652], [2.416, 4.226, 10.392], [10.492, 1.8, 18.1], [2.836, 3.386, 5.681], [2.194, 7.564, 6.868], [0.752, 8.151, 10.2], [7.838, 1.337, 8.458], [1.549, 3.091, 9.55], [9.865, 5.839, 10.279], [4.456, 1.588, 6.451], [9.104, 9.474, 9.973], [6.571, 6.814, 11.815], [0.85, 2.21, 13.901], [5.463, 5.57, 9.781], [4.71, 9.507, 9.56], [4.504, 10.108, 11.068], [5.867, 2.656, 11.912], [0.028, 6.51, 5.72], [9.209, 10.272, 12.638], [10.154, 7.907, 7.874], [0.198, 6.94, 11.156], [5.563, 3.87, 5.446], [4.366, 4.037, 7.745], [2.817, 3.075, 11.495], [4.326, 9.26, 6.5], [7.028, 4.199, 6.148], [9.482, 4.634, 9.279], [8.756, 0.113, 16.22], [3.38, 8.829, 8.864], [7.637, 2.713, 6.357], [5.76, 8.252, 9.691], [5.776, 1.26, 12.751], [1.472, 2.885, 6.417], [4.01, 7.19, 11.242], [7.023, 9.857, 11.435], [5.667, 10.239, 12.218], [0.607, 7.782, 6.55], [2.937, 7.028, 12.42], [0.201, 0.11, 6.671], [8.534, 10.384, 11.189], [6.987, 3.604, 12.519], [1.928, 3.07, 12.897], [9.945, 2.891, 13.772], [3.518, 0.477, 14.905], [1.792, 2.91, 8.009], [9.182, 0.542, 6.36], [5.495, 6.952, 10.655], [7.696, 2.28, 9.762], [9.522, 5.233, 7.77], [6.18, 2.323, 10.345], [2.138, 1.894, 10.548], [10.381, 8.952, 9.106], [7.81, 1.194, 6.856], [5.103, 0.162, 6.893], [3.623, 8.076, 7.439], [10.493, 3.418, 9.64], [8.598, 1.474, 10.847], [5.194, 0.178, 8.5], [0.514, 9.245, 5.836], [6.644, 5.122, 7.443], [0.252, 3.848, 5.944], [9.777, 5.136, 6.182], [3.283, 1.89, 15.709], [4.329, 3.212, 11.957], [8.309, 4.967, 5.461], [7.401, 9.694, 18.622], [5.744, 8.414, 20.53], [5.745, 5.695, 20.346], [2.247, 6.949, 21.928], [2.246, 5.696, 20.346], [7.1, 1.864, 18.134], [9.647, 6.18, 18.227], [5.742, 1.694, 21.919], [7.499, 6.635, 18.549], [3.992, 0.401, 22.284], [3.971, 9.821, 18.666], [7.493, 9.532, 20.816], [0.494, 4.287, 20.834], [2.241, 3.169, 20.537], [9.3, 9.737, 14.494], [7.491, 2.841, 22.354], [9.241, 1.694, 21.922], [9.244, 3.172, 20.541], [9.406, 5.254, 16.593], [2.341, 5.365, 18.191], [7.546, 2.835, 15.234], [7.493, 8.096, 22.35], [2.237, 0.445, 20.333], [9.248, 5.7, 20.352], [9.241, 0.447, 20.333], [2.246, 8.416, 20.53], [9.257, 7.812, 16.942], [0.492, 2.84, 22.355], [5.742, 0.443, 20.332], [3.312, 8.465, 15.9], [3.994, 4.284, 20.826], [1.694, 0.919, 18.265], [1.074, 7.002, 17.856], [5.51, 6.054, 18.212], [3.995, 8.097, 22.349], [2.393, 8.537, 17.8], [9.716, 6.582, 15.145], [6.142, 2.779, 16.438], [3.698, 7.024, 18.269], [0.514, 4.628, 18.763], [5.745, 6.948, 21.929], [6.138, 4.62, 17.101], [2.929, 5.069, 16.374], [4.093, 4.532, 18.81], [7.491, 0.399, 22.289], [3.997, 5.652, 22.301], [1.816, 2.599, 15.234], [9.665, 7.433, 12.283], [1.724, 10.21, 16.674], [3.995, 9.532, 20.812], [0.857, 5.656, 14.595], [5.607, 0.488, 16.567], [7.495, 5.653, 22.306], [0.295, 8.494, 14.862], [9.245, 8.418, 20.538], [0.784, 9.612, 18.792], [8.797, 0.821, 18.029], [5.744, 3.168, 20.535], [0.502, 5.653, 22.309], [2.241, 1.694, 21.921], [3.201, 1.885, 17.33], [2.501, 4.71, 14.56], [5.038, 9.385, 15.482], [0.803, 0.592, 13.984], [0.496, 9.534, 20.814], [0.489, 0.399, 22.29], [9.247, 6.951, 21.934], [2.0, 9.526, 14.624], [7.494, 4.286, 20.831], [5.933, 8.009, 16.713], [3.992, 2.842, 22.35], [0.499, 8.097, 22.348], [8.181, 8.096, 14.386], [5.7, 0.233, 18.395], [8.272, 3.677, 13.801], [5.505, 9.349, 13.577], [3.527, 5.952, 13.485], [7.575, 8.182, 17.464], [2.645, 8.465, 13.122], [4.435, 2.93, 15.272], [8.468, 5.524, 13.922], [7.981, 6.99, 12.826]]}, "run_times": ["melt and quench of 2 cells with the learned potential PET-MAD, 64 runs (154 atoms): 1,950 to 4,652 s each on 4 vCPUs (AMD EPYC, Intel Xeon).", "r²SCAN relaxation, 128 runs (154 atoms): 86 to 663 s each on 16 vCPUs (AMD EPYC, Intel Xeon).", "HSE06 single point, 4 runs (154 atoms): 330 to 685 s each on 16 vCPUs (AMD EPYC, Intel Xeon)."]}